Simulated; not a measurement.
{"formula": "ZnV3O8", "space_group": "Iba2", "property": "surface energy and band edges", "of": {"face": "(0 1 0)", "termination": "half a plane of O, with half a plane of O at 0.41 Å and O at 0.57 Å beneath it as cut"}, "method": {"name": "r²SCAN+U (U = 1 eV on V) on a slab", "program": "dft", "known_error": "Magnets with a gap are untested, and on ten faces of other crystals ionisation energies were on average 0.8 eV too low in r²SCAN and 0.4 eV off in HSE06, and up to 1.7 and 1.1 too low. No slab in those tests had a U."}, "notes": ["The slab was started in the crystal's magnetic order, and no other was tried at the face.", "The band edges are the crystal's own, and leave out the face's states in the gap.", "The moments are sizes, for each element's outermost atoms, however deep those lie. Each is within a sphere whose radius is about 0.4 of its atom's shortest bond, so a change in that bond at the face changes the value by that alone.", "The cut isn't flat, but goes round some atoms.", "The cut breaks 9.7 V–O (2.03 to 2.04 Å) and 9.7 Zn–O (2.07 to 2.21 Å) bonds per nm², for the two new faces together.", "In the slab's middle, the orbitals that have a U started from the crystal's own filling. Near its faces they went on from a thinner slab's, which had started from that too. The free atoms were slightly shaken. The outer ions' other fillings weren't searched, and one may lie lower.", "The slab is bare and stoichiometric. A learned potential (PET-OMat) chose its cut and starting positions, from which r²SCAN+U relaxed it, with its middle held. A reconstruction may have been missed.", "The remaining notes are on the crystal's structure and ground state.", "r²SCAN+U can choose the wrong magnetic order, or give one to a crystal that really has none.", "A U can give moments to a compound with one d electron that really has none, as it does the metal SrVO₃, and VO₂, whose ions really pair."], "caution": "The crystal's structure or ground state is in some doubt; see the notes after the results.", "values": {"surface_energy_J_per_m2": 0.87, "ionisation_energy_eV": 7.5, "electron_affinity_eV": 5.92, "gap_at_face_eV": 1.15, "filled_surface_states_above_valence_top_eV": 0.43, "tensile_surface_stress_averaged_over_directions_N_per_m": 0.6, "outer_atoms_move_out_from_slab_middle_A": {"O": 0.04}, "moment_within_spheres_of_topmost_atoms_μB": {"V": 0.01}, "their_moment_within_spheres_in_the_crystal_μB": {"V": 0.03}}, "structure": {"cell": {"a": 9.831, "b": 14.295, "c": 8.417}, "sites": [["Zn", "8c", 0.1723, 0.1561, 0], ["V", "8c", 0.0561, 0.298, 0.6943], ["V", "8c", 0.1591, 0.1505, 0.3836], ["V", "8c", 0.1677, 0.4777, 0.1891], ["O", "8c", 0.0105, 0.1103, 0.4357], ["O", "8c", 0.018, 0.4203, 0.6838], ["O", "8c", 0.0876, 0.2334, 0.2044], ["O", "8c", 0.1449, 0.2624, 0.5316], ["O", "8c", 0.1509, 0.2732, 0.8566], ["O", "8c", 0.2277, 0.4229, 0.0293], ["O", "8c", 0.2247, 0.0814, 0.1997], ["O", "8c", 0.2173, 0.4199, 0.3454]], "relaxed_in": "r²SCAN+U (U = 1 eV on V)", "starting_structure": "a measured one from the Crystallography Open Database", "slab": {"atoms": 144, "thickness_A": 21.4, "surface_cell": {"a": 8.42, "b": 9.83, "gamma": 90.0}}}, "ground_state": {"method": "r²SCAN+U", "program": "dft", "energy_above_hull_meV_per_atom": 0, "magnetic_order": "ferromagnetic", "kind_of_order_is_decided_in_this_method": false}, "notes_on_the_results": {"notes": ["A calculation of the band edges in HSE06 failed.", "The remaining notes are on the crystal's structure and ground state.", "The magnetic order is undecided, since the lowest states are too close to rank with confidence.", "The gap depends on the order: in r²SCAN+U and on the same k-points, another state, with opposed spins and no net moment, has a gap that is 0.06 eV wider."]}, "run_times": {"this_property": ["The learned potential PET-OMat, first guess at the structure, which DFT may not use (48 atoms): 11 s on 4 vCPUs (AMD EPYC).", "The learned potential PET-OMat, screening and relaxations of candidate slabs, 5 runs: from 10 s (at most 96 atoms) to 22 min (at most 200 atoms, 9 faces) on 16 vCPUs (AMD EPYC), summing to 39 min.", "r²SCAN+U relaxation in a fixed cell, 6 runs (spin-polarised): from 1.7 min (48 atoms, 3×3×3 k-mesh, 6 steps) to 4.5 min (144 atoms, 4 k-points, cell with vacuum, 7 steps) on 16 vCPUs (AMD EPYC), summing to 18 min.", "r²SCAN+U single point, 9 runs (spin-polarised): from 30 s (48 atoms, 3×3×3 k-mesh) to 6.0 min (96 atoms, 9 k-points, cell with vacuum) on 16 vCPUs, summing to 21 min.", "r²SCAN+U single point, 2 runs (240 atoms, 6 k-points, spin-polarised, cell with vacuum): 10 to 16 min each on 32 vCPUs (AMD EPYC).", "r²SCAN+U single point with band energies, 3 runs (spin-polarised): from 19 s (48 atoms, 16 k-points, bands at 1 k-point) to 9.8 min (144 atoms, 9 k-points, bands at 17 k-points, cell with vacuum) on 16 vCPUs (AMD EPYC), summing to 19 min.", "HSE06 single point with band energies (48 atoms, 16 k-points, bands at 1 k-point, spin-polarised): 2.1 min on 32 vCPUs (AMD EPYC).", "HSE06 single point (96 atoms, 4 k-points, spin-polarised, cell with vacuum): 1.7 h on 32 vCPUs (AMD EPYC).", "HSE06 single point, unfinished (96 atoms, 4 k-points, spin-polarised, cell with vacuum): 20 h on 32 vCPUs (AMD EPYC).", "r²SCAN+U single point, out of memory, 2 runs (240 atoms, 30 k-points, spin-polarised, cell with vacuum): 30 to 59 s each on 32 vCPUs (Intel Xeon).", "Together these used 735 vCPU-hours.", "These runs were for 4 cuts of its faces together."]}}